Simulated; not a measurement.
{"formula": "Sr3Te2S", "space_group": "I4/mmm", "property": "point defect", "of": {"defect": "Te on S's site"}, "method": {"name": "r²SCAN+rVV10 supercell at one k-point, searched from several starting structures in PBEsol, corrected for its size, and set against HSE06's band edges", "program": "VASP 6.6.1, with our DFT code for the band edges and the permittivity, and pydefect 0.10.1 for the correction"}, "notes": ["Charges from +2 to −2 were calculated, in a supercell of 54 atoms whose images lie 13.7 Å apart. There, at one mean-value k-point, away from Γ, VASP relaxed 17 defect structures with PBEsol, and then, with r²SCAN+rVV10, the best at each charge that the defect held. A relaxation stops, often at its first step in the second functional, once it is predicted to gain under 4 meV more in the first or 8 meV in the second, and that gain is counted. One that runs out of steps may have up to 50 meV left. The size correction (after Kumagai and Oba) uses a static permittivity of 10.3 to 15.3 by axis.", "An electron that might trap itself beside it wasn't sought. Only the nearest neighbours are listed, so longer bonds may be left out. HSE06 often makes so wide a gap too narrow, by a few tenths of an eV or, in the widest, by over 2 eV, so levels may lie further from one edge or both than is given, and one just inside the true gap may be missed. The edges' error also passes into the formation energies of charged states, and of those with a shallow or localised carrier.", "The remaining notes are on the crystal's structure and ground state.", "The gap in r²SCAN+rVV10 is typically 20 to 30% too narrow, by our tests.", "With spin–orbit coupling a gap in r²SCAN+rVV10 is usually too narrow, so it needn't be nearer the real one than the gap without."], "caution": "Some of these results are doubtful; see the notes after them.", "values": {"host_band_gap_eV": 2.5, "stable_charges": [0], "transition_levels": [], "formation_energy_with_fermi_level_at_valence_band_top_eV": {"+2": 0.51, "0": -0.35}, "formation_energy_with_fermi_level_in_mid_gap_eV": -0.35, "growth_for_these_energies": {"favours_the_defect": "most", "chemical_potentials_from_elements_at_0_K_eV": {"Te": 0.0, "S": -0.9}, "in_equilibrium_with": ["the phases into which the crystal would decompose, in its place", "solid SrS from the Materials Project", "solid SrTe from the Materials Project"]}}, "structure": {"cell": {"a": 4.589, "c": 19.305}, "sites": [["Sr", "2a", 0, 0, 0], ["Sr", "4e", 0, 0, 0.3433], ["Te", "4e", 0, 0, 0.168], ["S", "2b", 0, 0, 0.5]], "relaxed_in": "r²SCAN+rVV10", "starting_structure": "a calculated one from the Alexandria database"}, "ground_state": {"method": "r²SCAN+rVV10", "program": "our DFT code", "energy_above_hull_meV_per_atom": 64, "magnetic_order": "none"}, "notes_on_the_results": {"notes": ["Its formation energy is below zero at every Fermi level, so either the crystal takes up this defect in bulk, or a competing phase that would limit it isn't listed.", "Aligned by the mean electrostatic potential, HSE06's valence-band top lies 0.28 eV below r²SCAN+rVV10's, and its conduction-band bottom 0.15 eV above r²SCAN+rVV10's, whose gap is 2.07 eV with the supercell's settings. These values leave out spin–orbit coupling, which narrows the ground state's gap by 0.26 eV. Unless it is said below, a deep level stays put while those edges move, so its depth changes by that edge's shift.", "The defect is neutral at every Fermi level, with no level in the gap. No positive state was found to be stable in the gap (though the crossing (+2/0) lies only 0.43 eV inside the valence band).", "At a charge of 0, it has 6 Sr at 3.22 to 3.38 Å, where S had 6 Sr at 3.03 to 3.24 Å.", "These energies put the crystal 64 meV per atom above its competing phases of other formulas, so it is taken as level with them, which narrows the chemical potentials' range or fixes them.", "No growth is in equilibrium with so unstable a crystal. Its own atoms' chemical potentials are on average 0.06 eV higher than those that are used, and one element's may be many times that, which would shift the formation energies, but not the levels."], "on_the_method": {"known_error": "This sort of defect wasn't checked systematically, but donors' levels deeper than 0.1 eV were 0.4 eV from measured ones on average, and anion vacancies' 0.6 eV; formation energies were 0.5 eV off for Schottky and Frenkel pairs, nearly all in halides, and a like calculation of neutral oxygen vacancies was 0.8 eV off."}}, "run_times": {"this_property": ["Our DFT code, r²SCAN single point, 2 runs (6 atoms): 5 s (75 k-points) and 7 s (243 k-points) on 4 vCPUs (AMD EPYC).", "Our DFT code, r²SCAN single point with band energies, 4 runs (6 atoms): from 5 s (75 k-points, bands at 6 k-points) to 10 s (75 k-points, bands at 50 k-points) on 4 vCPUs, summing to 30 s.", "Our DFT code, HSE06 single point with band energies (6 atoms, 75 k-points, bands at 3 k-points): 66 s on 16 vCPUs (Intel Xeon).", "Our DFT code, r²SCAN DFPT Γ-point phonons, permittivity and Born charges with their ground state (6 atoms, 72 k-points, further k-points of its own for the field's response): 26 s on 16 vCPUs (Intel Xeon).", "pydefect, finite-size charge corrections, 19 runs: 2 to 3 s each on 4 vCPUs (AMD EPYC), summing to 45 s.", "Its runs, timed or not, include those on the perfect crystal, and any on an element, but not those behind its hull of competing phases."]}}